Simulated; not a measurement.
{"series": "Pd adatoms at steps of Ti", "what_changes": "the step", "about": "These values are gathered from the members' own records, and the series may have further members that aren't given here. A pair of members is compared in the methods that have both. The methods disagree on it if two put it in opposite orders, each by more than any stated margin, and it's otherwise too close to tell if one is within that margin. Signs are counted likewise. A percentage is null where the mean size is within the margin. Agreement between methods doesn't show that they're right.", "quantities": [{"quantity": "barrier for hopping along the step's foot, in eV"}, {"quantity": "Ehrlich–Schwoebel barrier, by a hop, in eV", "methods_and_checks": ["Plane-wave PAW in the DFT code. Sites and paths were searched on a learned potential that was corrected to each member's first method, and were converged in every semilocal one, while any hybrid's values are single points. The steps lie only four to six rows apart, and wider terraces weren't tried. That, the slab's thinness and its k-mesh can each move a small value by a large part of itself. An Ehrlich–Schwoebel barrier is the descent's saddle less that of the terrace's hop. Against 5 measured barriers along steps, r²SCAN+rVV10's median error is 35% (0.27 eV), and against 10 measured Ehrlich–Schwoebel barriers it is 0.15 eV (120% of their mean size), with 0.68 eV the worst. PBEsol's are 39% and 136%, and RPBE's 30% and 98%. Always guessing the median measured value would err by 18% and 0.05 eV (44%), so both miss our marks. It was noticed afterwards that one measured descent probably counts from a trap at the step's brink. Counted so, r²SCAN+rVV10's median error falls to 0.10 eV (85%), which still misses. Real steps have kinks, at which descent can be easier."], "members": [{"member": "a B step (with a triangular microfacet) of Ti(0001)", "PBEsol": 1.118, "RPBE": 0.944}, {"member": "an A step (with a square microfacet) of Ti(0001)", "note": "Its own record lists a doubt.", "PBEsol": 1.092, "RPBE": 0.817}], "agreement": {"margin": 0.02, "all methods": {"on_each_member's_sign": {"agree": 2, "disagree": 0}, "on_each_pair's_order": {"agree": 1, "disagree": 0}}, "RPBE against PBEsol": {"on_each_member's_sign": {"agree": 2, "disagree": 0}, "on_each_pair's_order": {"agree": 1, "disagree": 0}, "mean_difference": -0.225, "mean_absolute_difference_as_percent_of_the_mean_size": 20.3, "mean_absolute_difference_in_changes_between_members_as_percent_of_their_mean_size": 388.5}}}, {"quantity": "Ehrlich–Schwoebel barrier, by exchange, in eV", "methods_and_checks": ["Plane-wave PAW in the DFT code. Sites and paths were searched on a learned potential that was corrected to each member's first method, and were converged in every semilocal one, while any hybrid's values are single points. The steps lie only four to six rows apart, and wider terraces weren't tried. That, the slab's thinness and its k-mesh can each move a small value by a large part of itself. An Ehrlich–Schwoebel barrier is the descent's saddle less that of the terrace's hop. Against 5 measured barriers along steps, r²SCAN+rVV10's median error is 35% (0.27 eV), and against 10 measured Ehrlich–Schwoebel barriers it is 0.15 eV (120% of their mean size), with 0.68 eV the worst. PBEsol's are 39% and 136%, and RPBE's 30% and 98%. Always guessing the median measured value would err by 18% and 0.05 eV (44%), so both miss our marks. It was noticed afterwards that one measured descent probably counts from a trap at the step's brink. Counted so, r²SCAN+rVV10's median error falls to 0.10 eV (85%), which still misses. Real steps have kinks, at which descent can be easier."], "members": [{"member": "a B step (with a triangular microfacet) of Ti(0001)", "PBEsol": 0.204, "RPBE": 0.264}, {"member": "an A step (with a square microfacet) of Ti(0001)", "note": "Its own record lists a doubt.", "PBEsol": 0.342, "RPBE": 0.429}], "agreement": {"margin": 0.02, "all methods": {"on_each_member's_sign": {"agree": 2, "disagree": 0}, "on_each_pair's_order": {"agree": 1, "disagree": 0}}, "RPBE against PBEsol": {"on_each_member's_sign": {"agree": 2, "disagree": 0}, "on_each_pair's_order": {"agree": 1, "disagree": 0}, "mean_difference": 0.0735, "mean_absolute_difference_as_percent_of_the_mean_size": 26.9, "mean_absolute_difference_in_changes_between_members_as_percent_of_their_mean_size": 19.6}}}, {"quantity": "energy at the step's foot, from the terrace, in eV", "methods_and_checks": ["Plane-wave PAW in the DFT code. Sites and paths were searched on a learned potential that was corrected to each member's first method, and were converged in every semilocal one, while any hybrid's values are single points. The steps lie only four to six rows apart, and wider terraces weren't tried. That, the slab's thinness and its k-mesh can each move a small value by a large part of itself. It is negative where the step's foot binds the adatom more strongly than the terrace does. It wasn't checked against measurements."], "members": [{"member": "a B step (with a triangular microfacet) of Ti(0001)", "PBEsol": -0.222, "RPBE": -0.21}, {"member": "an A step (with a square microfacet) of Ti(0001)", "note": "Its own record lists a doubt.", "PBEsol": -0.382, "RPBE": -0.372}], "agreement": {"margin": 0.02, "all methods": {"on_each_member's_sign": {"agree": 2, "disagree": 0}, "on_each_pair's_order": {"agree": 1, "disagree": 0}}, "RPBE against PBEsol": {"on_each_member's_sign": {"agree": 2, "disagree": 0}, "on_each_pair's_order": {"agree": 1, "disagree": 0}, "mean_difference": 0.011, "mean_absolute_difference_as_percent_of_the_mean_size": 3.6, "mean_absolute_difference_in_changes_between_members_as_percent_of_their_mean_size": 1.3}}}, {"quantity": "adsorption energy at the step's foot, in eV", "methods_and_checks": ["Plane-wave PAW in the DFT code. Sites and paths were searched on a learned potential that was corrected to each member's first method, and were converged in every semilocal one, while any hybrid's values are single points. The steps lie only four to six rows apart, and wider terraces weren't tried. That, the slab's thinness and its k-mesh can each move a small value by a large part of itself. An adsorption energy is from the clean slab and the free atom, and is negative where the atom binds. Against 26 measured adsorption energies of metal atoms, nearly all on metals, r²SCAN+rVV10's median error is 26% (0.53 eV; always guessing the measured median gives 15%), and it binds too strongly in 21. That misses our mark of 10%."], "members": [{"member": "a B step (with a triangular microfacet) of Ti(0001)", "PBEsol": -5.655, "RPBE": -4.467}, {"member": "an A step (with a square microfacet) of Ti(0001)", "note": "Its own record lists a doubt.", "PBEsol": -5.805, "RPBE": -4.631}], "agreement": {"margin": 0.02, "all methods": {"on_each_member's_sign": {"agree": 2, "disagree": 0}, "on_each_pair's_order": {"agree": 1, "disagree": 0}}, "RPBE against PBEsol": {"on_each_member's_sign": {"agree": 2, "disagree": 0}, "on_each_pair's_order": {"agree": 1, "disagree": 0}, "mean_difference": 1.18, "mean_absolute_difference_as_percent_of_the_mean_size": 20.6, "mean_absolute_difference_in_changes_between_members_as_percent_of_their_mean_size": 9.3}}}]}